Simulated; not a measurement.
{"formula": "Li2In2Se3S", "space_group": "C2", "property": "refractive index and optical absorption", "method": {"name": "r²SCAN+rVV10 by independent particles, moved to HSE06's gap, without excitons, local fields, phonons or spin–orbit coupling", "program": "dft", "known_error": "In our tests on 54 crystals with direct gaps over 1.2 eV, it missed the refractive index measured below the gap by 3% on average, while Abbe numbers were about a quarter too high, and absorption near the edge was often only half the measured."}, "notes": ["The onsets share the error of HSE06's gap. In our tests on 150 semiconductors to which it gave 1 to 4 eV, HSE06 missed the measured gap by 0.3 eV on average, and was up to about 1 eV too narrow in ionic ones.", "The remaining notes are on the crystal's structure and ground state.", "The gap in r²SCAN+rVV10 is typically 20 to 30% too narrow, by our tests."], "caution": "Some of these results are doubtful; see the notes after them.", "values": {"refractive_index_at_long_wavelengths": 2.3, "electronic_permittivity": 5.29, "refractive_index_at_589_nm": 2.45, "refractive_index_at_589_nm_by_polarisation": {"along b": 2.44, "at 18° from a": 2.45, "at 45° from c": 2.46}, "birefringence_at_long_wavelengths": 0.014, "birefringence_at_589_nm": 0.017, "abbe_number": null, "onset_of_direct_absorption_at_1_per_μm_eV": 2.8, "onset_above_band_gap_eV": 0.09, "onset_of_direct_absorption_at_10_per_μm_eV": 3.51, "direct_absorption_at_589_nm_per_μm": 0, "efficiency_of_an_ideal_solar_cell_0.5_μm_thick_by_direct_absorption_percent": 7.3}, "structure": {"cell": {"a": 12.918, "b": 5.915, "c": 5.842, "beta": 116.61}, "sites": [["Li", "4c", 0.1182, 0, 0.8547], ["In", "4c", 0.1244, 0.4846, 0.3784], ["Se", "2a", 0, 0.7473, 0], ["Se", "4c", 0.2502, 0.7377, 0.7648], ["S", "2b", 0, 0.2412, 0.5]], "relaxed_in": "r²SCAN+rVV10", "starting_structure": "a calculated one from the Open Quantum Materials Database"}, "ground_state": {"method": "r²SCAN+rVV10", "program": "dft", "energy_above_hull_meV_per_atom": 2, "magnetic_order": "none"}, "notes_on_the_results": {"notes": ["Every transition is moved up by 0.52 eV, which makes the least direct gap 2.71 eV, as in HSE06. That is also its band gap.", "The transition across r²SCAN+rVV10's least direct gap, at Γ, is allowed: its Kane energy 2|p|²/m is 2.69 eV, as a mean over polarisations. Another strong transition lies only 0.13 eV higher, and isn't counted.", "Some polarisation reaches 1 per μm at 2.73 eV, and at 2.87 eV all of them do, a spread of 0.15 eV. The first polarisation lies at 4° from a and the last nearly perpendicular to the ab plane, 89° apart.", "Up to 10 eV, the mean ε₂, smoothed by 0.1 eV, has a peak of 7.8 at 6.2 eV.", "The mean index rises by 0.1474 from 656 to 486 nm, for an Abbe number of 9.8, which doesn't count, since the crystal absorbs at or near those wavelengths.", "Sunlight (AM1.5G) offers 3.9 mA/cm² above the band gap of 2.71 eV, of which a film 500 nm thick on a mirror, with no reflection at its front, absorbs 3.3. With only the radiative loss of a perfect absorber with that gap, a film's efficiency would be 7.3%.", "Spin–orbit coupling, which is left out, narrows the band gap by 0.07 eV, and may move the onsets by as much."]}, "run_times": {"this_property": ["HSE06 single point with band energies (8 atoms, 48 k-points, bands at 2 k-points): 11 s on 16 vCPUs (AMD EPYC).", "r²SCAN+rVV10 single point with independent-particle optics (8 atoms, 75 k-points, 80 bands, k·p interpolation between the k-points): 83 s on 4 vCPUs (Intel Xeon).", "r²SCAN+rVV10 single point with independent-particle optics (8 atoms, 75 k-points, 1 k-point for the optics, 15 empty bands): 66 s on 4 vCPUs (Intel Xeon).", "Together these used 13 vCPU-minutes."]}}